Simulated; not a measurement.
{"reaction": "AlMe2(NEt2) → AlMe2 + NEt2", "what": "Loss of NEt2 from (diethylamido)dimethylaluminium as a radical, in the gas", "ligands": {"Me": "methyl", "NEt2": "diethylamido"}, "about": "Each species is calculated as one uncharged molecule in vacuum, in its lowest form found, whatever its form in a real solid, liquid or vapour. Molecules are chosen to fill series, and some have never been made.", "series": ["Loss of NEt2 from MMe2(NEt2) as a radical, in the gas", "Loss of X from AlMe2X as a radical, in the gas", "Loss of NEt2 from Al(NEt2)Z2 as a radical, in the gas"], "method": {"program": "The DFT code, in Gaussian basis sets, with all electrons and scalar relativity (X2C).", "structures": "Shapes, conformers and spins were searched with the learned potential OrbMol-v2. The lowest few of each spin were then relaxed in PBE0-D3(BJ), which also gave the harmonic vibrations. That used x2c-TZVPPall on C and H, and the energies' basis on other atoms.", "energies": "Single points on those structures, each with a search for lower electronic states, in x2c-TZVPPall (quadruple zeta from K on) with added diffuse functions, and with no counterpoise correction. Open shells are unrestricted, and so is a singlet where that lowers it. Each species has the spin that is lowest in ωB97M-V, which is the main method. ωB97M(2) is a double hybrid.", "CCSD(T)": "On restricted Hartree–Fock orbitals, in x2c-TZVPPall, plus MP2's change on going to x2c-QZVPPall with added diffuse functions. Hf to Hg instead have cc-pwCVTZ-PP and cc-pwCVQZ-PP, with core potentials. The valence is correlated, with any shells just under it, and the rest is frozen. It isn't extrapolated to a complete basis.", "thermal_terms": "An ideal gas at 1 bar, of rigid rotors with PBE0-D3(BJ)'s unscaled harmonic vibrations. The entropy of modes under about 100 cm⁻¹ is damped by Grimme's formula. Only one conformer counts, so entropies and free energies of floppy molecules are rough. All the methods share these terms, and the spin–orbit shift.", "charges_and_bond_orders": "Intrinsic charges and spin populations come from the DFT code's own form of intrinsic atomic orbitals, and bond orders are Wiberg–Mayer indices in similar orbitals.", "spin_orbit_coupling": "Only degenerate radicals' first-order lowering is counted, from their PBE0 orbitals, or for a free atom from the DFT code's built-in PBE atom."}, "check_against_measurements": "This reaction counts as unchecked, as the check had too few cases like it. On 36 measured main-group bond enthalpies (nearly all to H, halogens or alkyls, and none of them to Ga or In), ωB97M-V is off by a mean of 10 kJ/mol (3.1%), and passes the marks that were set beforehand.", "check_of_the_search": "Of 139 random reactions that were searched again, with 2.5 times the effort and other random starts, 0 of 263 species and 2 of 32 saddles came out over 4 kJ/mol lower. The largest fall in a barrier was 41 kJ/mol (13%). The reaction enthalpies moved by a mean of 0.1 kJ/mol (0.04%). That leaves out 1 whose repeat hadn't ended.", "products_less_reactants": {"enthalpy_at_298_K_kJ_per_mol": {"ωB97M-V": 399.0, "PBE0-D3(BJ)": 369.5, "r²SCAN-D4": 361.8, "ωB97M(2)": 399.2, "CCSD(T)": 398.8}, "agreement": "The 5 values agree on its sign. They span 37 kJ/mol, or 9% of ωB97M-V's.", "its_parts_kJ_per_mol": {"ωB97M-V electronic energy": 413.6, "spin–orbit shift": 0.0, "PBE0-D3(BJ) zero-point energy": -16.7, "heating to 298 K": 2.0}, "PBE0-D3(BJ)_entropy_at_298_K_J_per_mol_K": 185, "ωB97M-V_Gibbs_energy_at_1_bar_kJ_per_mol": {"298 K": 344, "500 K": 305, "700 K": 267}, "D3(BJ)_dispersion's_part_of_PBE0's_value_kJ_per_mol": 15.1}, "the_broken_bond_in_PBE0-D3(BJ)": {"ligand": "NEt2", "distances_Å": {"Al–N": 1.782}, "bond_order": 0.93, "relaxed_force_constant_N_per_m": 368, "ligand's_intrinsic_charge_e": -0.36, "ligand's_Bader_charge_e": -0.8, "electronic_energy_to_part_the_unrelaxed_fragments_kJ_per_mol": 402, "their_relaxation_afterwards_kJ_per_mol": {"the rest": -3, "the ligand": -16}}, "ceilings_on_the_rate": {"method": "A rough ceiling, as no path was searched: the equilibrium constant, times the rate at which the two products would rejoin if every collision of hard spheres 5 Å across did so, and at most kT/h. A barrier to rejoining, a change of spin or the need to line up makes the real rate lower, perhaps by powers of ten. It's the forward rate alone, in the high-pressure limit, so a small molecule at a reactor's pressure can be far slower, and a surface far faster. The rates aren't checked against measurements, and an error of 10 kJ/mol changes one 8-fold at 300 °C. The methods share their entropies, whose error can be tenfold too, and isn't in the spread.", "200 °C": {"log10_of_the_rate_per_s": {"ωB97M-V": -24.4, "PBE0-D3(BJ)": -21.2, "r²SCAN-D4": -20.3, "ωB97M(2)": -24.4, "CCSD(T)": -24.4}, "spread_across_methods_in_powers_of_ten": 4.1, "in_ωB97M-V": {"set_by": "the products' parting", "ΔH_kJ_per_mol": 398, "log10_of_the_prefactor_of_exp(−ΔH/RT)_per_s": 19.5}}, "300 °C": {"log10_of_the_rate_per_s": {"ωB97M-V": -16.7, "PBE0-D3(BJ)": -14.1, "r²SCAN-D4": -13.3, "ωB97M(2)": -16.8, "CCSD(T)": -16.7}, "spread_across_methods_in_powers_of_ten": 3.4, "in_ωB97M-V": {"set_by": "the products' parting", "ΔH_kJ_per_mol": 397, "log10_of_the_prefactor_of_exp(−ΔH/RT)_per_s": 19.4}}, "400 °C": {"log10_of_the_rate_per_s": {"ωB97M-V": -11.3, "PBE0-D3(BJ)": -9.1, "r²SCAN-D4": -8.5, "ωB97M(2)": -11.4, "CCSD(T)": -11.3}, "spread_across_methods_in_powers_of_ten": 2.9, "in_ωB97M-V": {"set_by": "the products' parting", "ΔH_kJ_per_mol": 396, "log10_of_the_prefactor_of_exp(−ΔH/RT)_per_s": 19.4}}}, "species": [{"species": "AlMe2(NEt2)", "name": "(diethylamido)dimethylaluminium", "formula": "C6H16AlN", "spin": "singlet", "starts_relaxed": {"by the learned potential": 32, "by DFT, until clearly higher": 3}, "in_PBE0-D3(BJ)": {"bonds_to_the_centre": [{"ligand": "Me", "count": 2, "distances_Å": {"Al–C": 1.956}, "bond_order": 0.83, "relaxed_force_constant_N_per_m": 228, "ligand's_intrinsic_charge_e": -0.38}, {"ligand": "NEt2", "count": 1, "distances_Å": {"Al–N": 1.782}, "bond_order": 0.93, "relaxed_force_constant_N_per_m": 368, "ligand's_intrinsic_charge_e": -0.36}], "angles_degrees": {"C–Al–C": [125], "C–Al–N": [118]}, "centre's_charge_e": {"intrinsic": 1.13, "Bader": 2.33}, "dipole_moment_D": 0.31, "highest_filled_level_eV": -6.12, "orbital_gap_eV": 5.76, "zero_point_energy_kJ_per_mol": 551.7, "entropy_at_298_K_J_per_mol_K": 464, "strongest_harmonic_infrared_bands_[cm⁻¹,km/mol]": [[711, 105], [747, 129], [1216, 151], [3006, 91], [3121, 174]], "atoms_Å": "Al 0.000 0.000 0.000; C -1.043 -1.108 1.229; H -1.715 -1.789 0.698; H -1.650 -0.505 1.907; H -0.390 -1.732 1.848; C 0.197 1.941 0.147; H -0.196 2.322 1.093; H 1.243 2.251 0.074; H -0.340 2.456 -0.656; C 3.147 -0.262 -2.084; C 1.650 -0.104 -2.311; N 0.832 -0.816 -1.348; C 0.744 -2.245 -1.573; C -0.196 -2.635 -2.705; H 3.427 0.133 -1.105; H 3.452 -1.309 -2.122; H 3.716 0.276 -2.847; H 1.399 0.960 -2.266; H 1.404 -0.422 -3.332; H 0.399 -2.724 -0.651; H 1.739 -2.664 -1.768; H 0.106 -2.184 -3.652; H -0.209 -3.719 -2.845; H -1.214 -2.305 -2.487"}}, {"species": "AlMe2", "name": "dimethylaluminium", "formula": "C2H6Al", "spin": "doublet", "⟨S²⟩_in_ωB97M-V": 0.751, "starts_relaxed": {"by the learned potential": 16, "by DFT, until clearly higher": 1}, "in_PBE0-D3(BJ)": {"bonds_to_the_centre": [{"ligand": "Me", "count": 2, "distances_Å": {"Al–C": 1.969}, "bond_order": 0.87, "relaxed_force_constant_N_per_m": 207, "ligand's_intrinsic_charge_e": -0.38}], "angles_degrees": {"C–Al–C": [118]}, "centre's_charge_e": {"intrinsic": 0.76, "Bader": 1.49}, "centre's_intrinsic_spin_population": 0.82, "dipole_moment_D": 0.43, "highest_filled_level_eV": -4.98, "orbital_gap_eV": 3.22, "zero_point_energy_kJ_per_mol": 182.5, "entropy_at_298_K_J_per_mol_K": 312, "strongest_harmonic_infrared_bands_[cm⁻¹,km/mol]": [[672, 60], [738, 74], [1185, 15], [3021, 20], [3096, 20]], "atoms_Å": "Al 0.000 0.000 0.000; C 1.318 0.238 1.444; H 0.907 0.658 2.362; H 1.767 -0.732 1.685; H 2.128 0.891 1.100; C 0.656 -0.666 -1.733; H 1.182 -1.616 -1.586; H -0.125 -0.820 -2.479; H 1.383 0.043 -2.143"}}, {"species": "NEt2", "name": "diethylaminyl radical", "formula": "C4H10N", "smiles": "CC[N]CC", "spin": "doublet", "⟨S²⟩_in_ωB97M-V": 0.754}], "run_times": ["search over shapes, conformers and spins, with the learned potential OrbMol-v2, 3 runs (9 to 24 atoms): 29 to 209 s each on 4 vCPUs (AMD EPYC).", "PBE0-D3(BJ) relaxations and vibrations, in the DFT code (24 atoms): 151 s on 8 vCPUs (AMD EPYC).", "single points in four functionals, with PBE0's charges and bond orders, in the DFT code (24 atoms): 91 s on 8 vCPUs (AMD EPYC).", "PBE0-D3(BJ) relaxations and vibrations, in the DFT code, 2 runs (9 to 15 atoms): 30 to 48 s each on 4 vCPUs (AMD EPYC).", "single points in four functionals, with PBE0's charges and bond orders, in the DFT code, 2 runs (9 to 15 atoms): 47 to 64 s each on 4 vCPUs (AMD EPYC).", "CCSD(T) in a triple-zeta basis, and MP2 in a quadruple-zeta one, in the DFT code (24 atoms): 264 s on 32 vCPUs (AMD EPYC).", "CCSD(T) in a triple-zeta basis, and MP2 in a quadruple-zeta one, in the DFT code (9 atoms): 18 s on 8 vCPUs (AMD EPYC).", "CCSD(T) in a triple-zeta basis, and MP2 in a quadruple-zeta one, in the DFT code (15 atoms): 129 s on 16 vCPUs (AMD EPYC).", "PBE0-D3(BJ) single points of the two unrelaxed fragments, in the DFT code (9 atoms): 4 s on 8 vCPUs (AMD EPYC)."]}